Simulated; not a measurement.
{"material": "ScGa₃ on AlGaN₂(0001)", "family": "contacts to nitride semiconductors", "design": {"semiconductor": "AlGaN2", "face": "(0001)", "contact": "ScGa3"}, "name": "ScGa₃ on AlGaN₂(0001)", "semiconductor": "AlGaN2", "semiconductor_face": "(0001)", "contact": "ScGa3", "contact_structure": "relaxed from COD 1523115", "contact_space_group": "Pm-3m", "spin": "none, so any magnetic order is left out", "terminating_element": null, "segregated_element": null, "method": "Periodic cells of alternating semiconductor and contact, each with two interfaces and its own orientation of the contact, which takes the strain. The learned potential PET-MAD chose each cell's endings and arrangement. Our DFT code then relaxed all but the semiconductor's middle in r²SCAN (PAW, 480 eV). A barrier joins r²SCAN's Fermi level to the bulk's HSE06 band edges through the electrostatic potential in that middle, with spin–orbit coupling in the valence edge. It is the named face's, and the interface energy is the mean of that face's and the opposite one's. The interface energy is against the bulk semiconductor and the strained contact, whose strain energy is the learned potential's, at the chemical potentials given, which are in the middle of any range that is left free, and against the pure element for any added atoms. That with no reservoir has each cell at the potentials that favour it least, of those that the two crystals allow with the difference between the two mixed elements held as given. A relaxation has settled once its forces are under 0.12 eV/Å and the next step promises under 0.03 eV, or once they are under 0.35 eV/Å and two steps have gained under 0.03 eV.", "check_against_measurements": {"summary": "This method failed its comparison with measurements on such contacts. Against published electron barriers of 13 contacts on GaN and AlN, it was 1.16 eV off (root mean square), though studies of n-type and p-type layers differ by more than that among themselves. Within one study, the difference between two contacts was 1.00 eV off, which is worse than the 0.42 eV of predicting none. AlGaN₂, BN, most compounds and interface energies are unchecked. That comparison came before the search was made to favour stoichiometric faces, and a rerun of most of its cases was still worse than predicting none. The calculated gaps of GaN and AlN are 3.15 and 5.61 eV, against a measured 3.43 (Liu et al., MRS Proceedings) and 6.02 (Physical Review B 82, 075208, 2010). So these values are this method's, and aren't known to be a real contact's.", "properties": {}}, "notes": ["across this face the ordered alloy is a stack of pure planes, and each face is tried with only three of its four endings, so which parent compound's layer the contact meets, and a surplus of up to a plane, needn't be a preference", "on this polar face the barrier is rough, as the potential's slope in the semiconductor's middle is followed in a straight line to the face", "every interface is clean and at 0 K; the search lets the outer 3 to 4 Å of each crystal mix, which for a reactive metal can take up most or all of the contact, as that may be only 11 Å thick", "the search is short and can miss the lowest arrangement, and the barriers have no image lowering or band bending", "the k-mesh is shifted to leave out the zone's centre, so states at a band's very edge aren't sampled; a negative barrier means that the Fermi level lies in the band, and its size is rough", "VASP supplied the band edges' small steps from the k-mesh to the true extrema, and the spin–orbit shift", "the two mixed elements' chemical potentials differ as the energies of formation of AlN and GaN do, or as nearly as the contact allows", "in choosing the cells, any more or less N than a stoichiometric face has was priced at whichever end of the semiconductor's range of chemical potentials favours it least", "AlGaN₂ is an ordered crystal, which stands for the alloy with equal parts", "the search could add or remove outer atoms, so the element that meets the contact needn't be the one that usually ends this face"], "electron_barrier_eV": 1.88, "hole_barrier_eV": 2.3, "hse06_band_gap_eV": 4.18, "interface_energy_J_per_m2": 0.5, "interface_energy_with_no_reservoir_J_per_m2": 1.38, "values_are": "means over the cells", "cells_without_a_result": 0, "barrier_standard_error_eV": 0.19, "barrier_standard_error_is": "from the 0.27 eV by which such a contact's cells usually scatter", "chemical_potentials_against_the_elements_eV": {"Al": -2.31, "Ga": -0.35, "N": -0.94, "Sc": -1.04}, "cells": [{"contact_face": "(110)", "contact_strains_percent": [3.0, -5.4], "area_angstrom2": 68.5, "formula": "Al32Ga75N72Sc18", "electron_barrier_eV": 1.95, "hole_barrier_eV": 2.23, "interface_energy_J_per_m2": 0.75, "rough_electron_barrier_at_the_opposite_face_eV": 0.62, "k_mesh": [6, 2, 1], "largest_force_eV_per_angstrom": 0.105, "relaxation_settled": true, "thickest_mixed_layer_angstrom": 0.0, "contact_atoms": 55, "contact_atoms_over_3.6_angstrom_from_the_semiconductors": 38, "structure_from_the_learned_potential": {"lattice_angstrom": [[0.0, 5.448, 0.0], [-12.582, 0.0, 0.0], [4.229, 2.554, 37.125]], "species": ["Sc", "Ga", "Ga", "Ga", "Sc", "Sc", "Ga", "Ga", "Ga", "Ga", "Ga", "Ga", "Ga", "Sc", "Sc", "Sc", "Ga", "Sc", "Sc", "N", "N", "N", "N", "N", "N", "N", "N", "Ga", "Ga", "Ga", "Ga", "Ga", "Ga", "Ga", "Ga", "N", "N", "N", "N", "N", "N", "N", "N", "Al", "Al", "Al", "Al", "Al", "Al", "Al", "Al", "N", "N", "N", "N", "N", "N", "N", "N", "Ga", "Ga", "Ga", "Ga", "Ga", "Ga", "Ga", "Ga", "N", "N", "N", "N", "N", "N", "N", "N", "Al", "Al", "Al", "Al", "Al", "Al", "Al", "Al", "N", "N", "N", "N", "N", "N", "N", "N", "Ga", "Ga", "Ga", "Ga", "Ga", "Ga", "Ga", "Ga", "N", "N", "N", "N", "N", "N", "N", "N", "Al", "Al", "Al", "Al", "Al", "Al", "Al", "Al", "N", "N", "N", "N", "N", "N", "N", "N", "Ga", "Ga", "Ga", "Ga", "Ga", "Ga", "Ga", "Ga", "Al", "Al", "N", "N", "N", "N", "N", "N", "N", "Al", "N", "Al", "Al", "Al", "Al", "Al", "N", "N", "N", "Ga", "Ga", "N", "Ga", "Ga", "N", "N", "Ga", "Ga", "N", "N", "Sc", "Sc", "Sc", "Sc", "Ga", "Ga", "Ga", "Ga", "Ga", "Ga", "Ga", "Ga", "Sc", "Sc", "Ga", "Sc", "Ga", "Ga", "Ga", "Ga", "Ga", "Ga", "Ga", "Ga", "Ga", "Ga", "Ga", "Sc", "Sc", "Sc", "Ga", "Ga", "Ga", "Ga", "Ga", "Ga"], "cartesian_positions_angstrom": [[-2.098, 0.549, -16.044], [-2.314, 3.279, -15.767], [-10.399, 3.294, -15.705], [-6.493, 3.319, -15.628], [-10.594, 0.562, -15.812], [-6.333, 0.591, -15.591], [-0.103, 4.45, -14.543], [-4.226, 2.016, -14.332], [-8.515, 1.954, -14.287], [-0.116, 1.862, -14.382], [-4.202, 4.666, -14.216], [-8.493, 4.68, -14.201], [-2.155, 0.55, -13.276], [-10.671, 3.146, -12.754], [-6.358, 3.422, -12.671], [-2.066, 3.219, -12.647], [-12.368, 0.225, -12.356], [-8.038, 0.758, -11.922], [-4.557, 0.77, -11.886], [-6.306, 5.349, -10.736], [-7.809, 2.601, -10.657], [-4.771, 2.602, -10.643], [-10.969, 2.812, -10.631], [-1.607, 2.834, -10.58], [-9.361, 0.014, -10.522], [-12.556, 0.108, -10.436], [-3.257, 0.008, -10.445], [0.002, 1.964, -9.908], [-1.595, 4.632, -9.863], [-10.973, 4.601, -9.859], [-7.865, 4.387, -9.846], [-9.49, 1.855, -9.833], [-4.741, 4.379, -9.819], [-3.091, 1.861, -9.81], [-6.297, 1.747, -9.781], [-12.578, 1.866, -7.939], [-7.851, 4.498, -7.924], [-1.573, 4.571, -7.912], [-9.438, 1.826, -7.91], [-10.998, 4.559, -7.915], [-4.743, 4.495, -7.902], [-6.293, 1.768, -7.882], [-3.144, 1.834, -7.889], [0.003, 0.039, -7.339], [-3.148, 5.447, -7.321], [-9.434, 5.445, -7.321], [-1.559, 2.756, -7.31], [-11.018, 2.749, -7.309], [-6.296, 5.404, -7.286], [-7.869, 2.698, -7.285], [-4.717, 2.697, -7.274], [-9.429, 0.001, -5.447], [-11.007, 2.731, -5.437], [-6.295, 5.436, -5.426], [-7.863, 2.718, -5.428], [-3.155, 5.448, -5.445], [-4.724, 2.716, -5.418], [0.001, 0.014, -5.452], [-1.573, 2.732, -5.436], [-11.013, 4.549, -4.756], [-12.582, 1.823, -4.751], [-7.87, 4.535, -4.742], [-9.444, 1.814, -4.748], [-4.715, 4.536, -4.742], [-6.294, 1.807, -4.739], [-1.569, 4.55, -4.756], [-3.138, 1.814, -4.748], [-11.009, 4.54, -2.798], [-12.582, 1.816, -2.798], [-7.864, 4.54, -2.798], [-9.436, 1.816, -2.798], [-4.718, 4.54, -2.798], [-6.291, 1.816, -2.798], [-1.573, 4.54, -2.798], [-3.145, 1.816, -2.798], [-9.436, 0.0, -2.226], [-11.009, 2.724, -2.226], [-6.291, 5.448, -2.226], [-7.864, 2.724, -2.226], [-3.145, 5.448, -2.226], [-4.718, 2.724, -2.226], [0.0, 0.0, -2.226], [-1.573, 2.724, -2.226], [-9.436, 0.0, -0.334], [-11.009, 2.724, -0.334], [-6.291, 5.448, -0.334], [-7.864, 2.724, -0.334], [-3.145, 5.448, -0.334], [-4.718, 2.724, -0.334], [0.0, 0.0, -0.334], [-1.573, 2.724, -0.334], [-11.009, 4.54, 0.334], [-12.582, 1.816, 0.334], [-7.864, 4.54, 0.334], [-9.436, 1.816, 0.334], [-4.718, 4.54, 0.334], [-6.291, 1.816, 0.334], [-1.573, 4.54, 0.334], [-3.145, 1.816, 0.334], [-11.009, 4.54, 2.3], [-12.582, 1.816, 2.3], [-7.864, 4.54, 2.3], [-9.436, 1.816, 2.3], [-4.718, 4.54, 2.3], [-6.291, 1.816, 2.3], [-1.573, 4.54, 2.3], [-3.145, 1.816, 2.3], [-9.436, 0.0, 2.872], [-11.009, 2.724, 2.872], [-6.291, 5.448, 2.872], [-7.864, 2.724, 2.872], [-3.145, 5.448, 2.872], [-4.718, 2.724, 2.872], [0.0, 0.0, 2.872], [-1.573, 2.724, 2.872], [-9.434, -0.007, 4.76], [-11.019, 2.724, 4.769], [-6.284, 5.449, 4.769], [-7.859, 2.728, 4.772], [-3.141, 5.448, 4.779], [-4.716, 2.729, 4.779], [-0.009, -0.003, 4.768], [-1.581, 2.73, 4.772], [-11.013, 4.547, 5.413], [-12.599, 1.812, 5.419], [-7.856, 4.549, 5.418], [-9.439, 1.811, 5.393], [-4.714, 4.546, 5.438], [-6.285, 1.813, 5.425], [-1.573, 4.538, 5.451], [-3.144, 1.816, 5.438], [0.018, 5.453, 7.984], [-6.284, 5.452, 7.99], [-9.442, 1.805, 7.348], [-6.289, 1.811, 7.408], [-1.565, 4.536, 7.443], [-3.148, 1.814, 7.413], [-11.002, 4.551, 7.382], [-7.848, 4.554, 7.395], [-0.024, 1.805, 7.384], [-11.021, 2.717, 7.872], [-4.717, 4.553, 7.418], [-9.426, 0.006, 7.942], [-7.885, 2.727, 7.89], [-4.714, 2.733, 7.958], [-1.58, 2.711, 8.006], [-3.14, 0.003, 8.005], [-11.021, 2.712, 9.728], [-7.942, 2.73, 9.764], [-9.392, 0.003, 9.875], [-10.928, 4.469, 10.491], [-7.88, 4.475, 10.557], [-4.767, 2.76, 9.843], [-4.707, 4.52, 10.602], [-12.526, 1.856, 10.561], [-3.16, 5.421, 9.901], [-1.582, 2.657, 9.911], [-9.482, 1.825, 10.489], [-6.364, 1.912, 10.438], [-6.301, 5.473, 9.983], [-12.478, 0.027, 9.914], [-3.215, 1.784, 10.808], [-1.502, 4.527, 10.754], [-11.428, 0.197, 13.185], [-6.39, 5.718, 12.762], [-10.328, 3.011, 12.646], [-6.677, 2.999, 12.71], [-1.801, 0.504, 13.284], [-0.21, 2.784, 13.145], [-4.148, 1.676, 13.841], [-8.601, 4.479, 13.992], [-8.554, 1.609, 14.023], [-4.112, 4.268, 13.328], [-10.63, 3.067, 15.491], [-2.052, 3.194, 15.265], [-2.066, 5.897, 15.732], [-6.263, 3.099, 15.501], [-10.482, 5.8, 15.713], [-6.038, 5.801, 15.516], [-4.116, 4.459, 16.951], [-8.408, 4.456, 16.883], [-0.049, 4.499, 16.927], [-4.12, 1.793, 16.906], [-8.4, 1.715, 16.873], [-0.076, 1.784, 16.981], [-6.302, 3.126, 18.431], [-10.411, 3.12, 18.348], [-2.097, 3.141, 18.512], [-6.237, 5.85, 18.4], [-10.56, 5.842, 18.506], [-2.124, 5.867, 18.549], [-4.196, 1.793, 19.969], [-8.361, 1.74, 19.728], [-0.079, 1.77, 19.959], [-4.192, 4.474, 19.933], [-8.363, 4.509, 19.795], [-0.075, 4.47, 19.934]]}, "structure_relaxed_in_r2scan": {"lattice_angstrom": [[0.0, 5.448, 0.0], [-12.582, 0.0, 0.0], [4.205, 2.629, 37.154]], "species": ["Sc", "Ga", "Ga", "Ga", "Sc", "Sc", "Ga", "Ga", "Ga", "Ga", "Ga", "Ga", "Ga", "Sc", "Sc", "Sc", "Ga", "Sc", "Sc", "N", "N", "N", "N", "N", "N", "N", "N", "Ga", "Ga", "Ga", "Ga", "Ga", "Ga", "Ga", "Ga", "N", "N", "N", "N", "N", "N", "N", "N", "Al", "Al", "Al", "Al", "Al", "Al", "Al", "Al", "N", "N", "N", "N", "N", "N", "N", "N", "Ga", "Ga", "Ga", "Ga", "Ga", "Ga", "Ga", "Ga", "N", "N", "N", "N", "N", "N", "N", "N", "Al", "Al", "Al", "Al", "Al", "Al", "Al", "Al", "N", "N", "N", "N", "N", "N", "N", "N", "Ga", "Ga", "Ga", "Ga", "Ga", "Ga", "Ga", "Ga", "N", "N", "N", "N", "N", "N", "N", "N", "Al", "Al", "Al", "Al", "Al", "Al", "Al", "Al", "N", "N", "N", "N", "N", "N", "N", "N", "Ga", "Ga", "Ga", "Ga", "Ga", "Ga", "Ga", "Ga", "Al", "Al", "N", "N", "N", "N", "N", "N", "N", "Al", "N", "Al", "Al", "Al", "Al", "Al", "N", "N", "N", "Ga", "Ga", "N", "Ga", "Ga", "N", "N", "Ga", "Ga", "N", "N", "Sc", "Sc", "Sc", "Sc", "Ga", "Ga", "Ga", "Ga", "Ga", "Ga", "Ga", "Ga", "Sc", "Sc", "Ga", "Sc", "Ga", "Ga", "Ga", "Ga", "Ga", "Ga", "Ga", "Ga", "Ga", "Ga", "Ga", "Sc", "Sc", "Sc", "Ga", "Ga", "Ga", "Ga", "Ga", "Ga"], "cartesian_positions_angstrom": [[-2.066, 0.496, -16.034], [-2.183, 3.226, -15.755], [-10.406, 3.247, -15.669], [-6.396, 3.278, -15.601], [-10.529, 0.515, -15.828], [-6.296, 0.551, -15.523], [-0.065, 4.452, -14.528], [-4.168, 1.987, -14.331], [-8.487, 1.94, -14.269], [-0.07, 1.84, -14.43], [-4.179, 4.592, -14.194], [-8.462, 4.63, -14.18], [-2.133, 0.48, -13.252], [-10.683, 3.12, -12.762], [-6.344, 3.36, -12.599], [-2.0, 3.162, -12.72], [-12.295, 0.292, -12.375], [-8.014, 0.722, -11.94], [-4.574, 0.737, -11.925], [-6.304, 5.353, -10.678], [-7.802, 2.611, -10.621], [-4.786, 2.62, -10.62], [-10.97, 2.809, -10.612], [-1.611, 2.832, -10.585], [-9.359, 0.015, -10.488], [-12.557, 0.108, -10.431], [-3.264, 0.026, -10.398], [-0.006, 1.962, -9.917], [-1.597, 4.634, -9.894], [-10.978, 4.602, -9.872], [-7.866, 4.395, -9.838], [-9.482, 1.855, -9.844], [-4.739, 4.394, -9.814], [-3.104, 1.873, -9.829], [-6.293, 1.739, -9.784], [-12.582, 1.87, -7.924], [-7.854, 4.502, -7.9], [-1.576, 4.572, -7.911], [-9.441, 1.83, -7.897], [-11.002, 4.56, -7.904], [-4.748, 4.499, -7.879], [-6.295, 1.77, -7.864], [-3.147, 1.844, -7.881], [-0.002, 0.039, -7.353], [-3.148, 5.453, -7.34], [-9.439, 5.448, -7.329], [-1.563, 2.763, -7.319], [-11.021, 2.752, -7.316], [-6.298, 5.407, -7.281], [-7.871, 2.7, -7.286], [-4.718, 2.701, -7.275], [-9.431, 0.002, -5.438], [-11.008, 2.732, -5.428], [-6.295, 5.437, -5.41], [-7.864, 2.718, -5.415], [-3.154, 5.45, -5.442], [-4.724, 2.716, -5.405], [0.0, 0.015, -5.448], [-1.574, 2.734, -5.428], [-11.015, 4.55, -4.762], [-12.583, 1.824, -4.758], [-7.872, 4.536, -4.745], [-9.445, 1.815, -4.752], [-4.712, 4.538, -4.747], [-6.294, 1.807, -4.741], [-1.57, 4.552, -4.764], [-3.138, 1.814, -4.754], [-11.009, 4.54, -2.798], [-12.582, 1.816, -2.798], [-7.864, 4.54, -2.798], [-9.436, 1.816, -2.798], [-4.718, 4.54, -2.798], [-6.291, 1.816, -2.798], [-1.573, 4.54, -2.798], [-3.145, 1.816, -2.798], [-9.436, 0.0, -2.226], [-11.009, 2.724, -2.226], [-6.291, 5.448, -2.226], [-7.864, 2.724, -2.226], [-3.145, 5.448, -2.226], [-4.718, 2.724, -2.226], [0.0, 0.0, -2.226], [-1.573, 2.724, -2.226], [-9.436, 0.0, -0.334], [-11.009, 2.724, -0.334], [-6.291, 5.448, -0.334], [-7.864, 2.724, -0.334], [-3.145, 5.448, -0.334], [-4.718, 2.724, -0.334], [0.0, 0.0, -0.334], [-1.573, 2.724, -0.334], [-11.009, 4.54, 0.334], [-12.582, 1.816, 0.334], [-7.864, 4.54, 0.334], [-9.436, 1.816, 0.334], [-4.718, 4.54, 0.334], [-6.291, 1.816, 0.334], [-1.573, 4.54, 0.334], [-3.145, 1.816, 0.334], [-11.009, 4.54, 2.3], [-12.582, 1.816, 2.3], [-7.864, 4.54, 2.3], [-9.436, 1.816, 2.3], [-4.718, 4.54, 2.3], [-6.291, 1.816, 2.3], [-1.573, 4.54, 2.3], [-3.145, 1.816, 2.3], [-9.436, 0.0, 2.872], [-11.009, 2.724, 2.872], [-6.291, 5.448, 2.872], [-7.864, 2.724, 2.872], [-3.145, 5.448, 2.872], [-4.718, 2.724, 2.872], [0.0, 0.0, 2.872], [-1.573, 2.724, 2.872], [-9.433, -0.009, 4.752], [-11.019, 2.723, 4.762], [-6.286, 5.445, 4.758], [-7.861, 2.724, 4.763], [-3.142, 5.445, 4.767], [-4.717, 2.725, 4.768], [-0.007, -0.005, 4.76], [-1.58, 2.728, 4.761], [-11.012, 4.546, 5.422], [-12.6, 1.809, 5.426], [-7.858, 4.545, 5.425], [-9.442, 1.807, 5.404], [-4.714, 4.544, 5.439], [-6.287, 1.809, 5.427], [-1.573, 4.536, 5.453], [-3.143, 1.812, 5.44], [0.012, 5.451, 7.995], [-6.283, 5.444, 7.996], [-9.448, 1.798, 7.348], [-6.297, 1.803, 7.388], [-1.565, 4.532, 7.425], [-3.148, 1.809, 7.397], [-11.002, 4.549, 7.378], [-7.852, 4.547, 7.389], [-0.026, 1.804, 7.377], [-11.026, 2.715, 7.891], [-4.717, 4.546, 7.403], [-9.428, -0.002, 7.969], [-7.888, 2.718, 7.906], [-4.718, 2.722, 7.951], [-1.584, 2.71, 8.015], [-3.139, -0.002, 8.01], [-11.036, 2.712, 9.733], [-7.941, 2.707, 9.767], [-9.384, -0.01, 9.892], [-10.946, 4.466, 10.523], [-7.856, 4.452, 10.58], [-4.767, 2.732, 9.814], [-4.689, 4.487, 10.599], [-12.547, 1.851, 10.584], [-3.15, 5.417, 9.891], [-1.597, 2.666, 9.906], [-9.495, 1.824, 10.515], [-6.355, 1.885, 10.461], [-6.284, 5.455, 9.954], [-12.5, 0.02, 9.904], [-3.226, 1.781, 10.808], [-1.506, 4.517, 10.804], [-11.36, 0.226, 13.19], [-6.416, 5.735, 12.816], [-10.295, 2.992, 12.644], [-6.635, 3.029, 12.686], [-1.728, 0.622, 13.273], [-0.175, 2.847, 13.111], [-4.148, 1.638, 13.811], [-8.588, 4.496, 14.047], [-8.499, 1.668, 14.102], [-4.08, 4.265, 13.213], [-10.604, 3.08, 15.526], [-2.025, 3.185, 15.227], [-2.079, 5.887, 15.713], [-6.187, 3.178, 15.475], [-10.468, 5.811, 15.709], [-6.113, 5.878, 15.579], [-4.094, 4.509, 16.968], [-8.389, 4.48, 16.948], [-0.036, 4.502, 16.942], [-4.109, 1.832, 16.927], [-8.369, 1.736, 16.907], [-0.065, 1.796, 17.001], [-6.27, 3.158, 18.437], [-10.434, 3.136, 18.382], [-2.085, 3.166, 18.544], [-6.226, 5.883, 18.486], [-10.539, 5.859, 18.532], [-2.087, 5.893, 18.565], [-4.146, 1.816, 20.02], [-8.367, 1.764, 19.796], [-0.064, 1.78, 20.015], [-4.146, 4.5, 19.978], [-8.366, 4.528, 19.837], [-0.063, 4.478, 19.966]]}}, {"contact_face": "(111)", "contact_strains_percent": [-5.4, -5.4], "area_angstrom2": 25.7, "formula": "Al12Ga28N28Sc7", "electron_barrier_eV": 1.82, "hole_barrier_eV": 2.37, "interface_energy_J_per_m2": 0.25, "rough_electron_barrier_at_the_opposite_face_eV": 0.02, "k_mesh": [6, 6, 1], "largest_force_eV_per_angstrom": 0.112, "relaxation_settled": true, "thickest_mixed_layer_angstrom": 1.1, "contact_atoms": 23, "contact_atoms_over_3.6_angstrom_from_the_semiconductors": 12, "structure_from_the_learned_potential": {"lattice_angstrom": [[0.0, 5.448, 0.0], [-4.718, -2.724, 0.0], [1.585, 0.916, 36.748]], "species": ["Ga", "Ga", "Ga", "Sc", "Ga", "Ga", "N", "Sc", "Sc", "N", "N", "N", "Ga", "Ga", "Ga", "N", "N", "N", "Al", "Al", "Al", "N", "N", "N", "Ga", "Ga", "Ga", "N", "N", "N", "Al", "Al", "Al", "N", "N", "N", "Ga", "Ga", "Ga", "N", "N", "N", "Al", "Al", "Al", "N", "N", "N", "Ga", "Ga", "Ga", "Al", "N", "N", "N", "Al", "Al", "N", "N", "Sc", "Ga", "Ga", "N", "Sc", "Ga", "Ga", "Ga", "Ga", "Ga", "Sc", "Ga", "Ga", "Ga", "Sc", "Ga"], "cartesian_positions_angstrom": [[-4.633, 1.856, -16.302], [-2.056, 0.522, -16.226], [-2.12, 3.278, -16.231], [-4.44, -0.794, -15.277], [-3.145, 1.897, -14.268], [-1.286, 0.232, -13.455], [-4.686, -0.928, -13.266], [-0.035, 3.474, -12.132], [-3.242, -1.79, -12.094], [-1.576, 2.798, -10.634], [-3.225, -0.037, -10.623], [-4.638, 2.693, -10.601], [-1.565, -0.84, -9.855], [-3.089, 1.78, -9.839], [-0.067, 1.781, -9.808], [-1.573, -0.897, -7.928], [-3.131, 1.808, -7.919], [-0.012, 1.811, -7.903], [-4.714, 2.717, -7.302], [-3.145, -0.002, -7.3], [-1.576, 2.732, -7.298], [-3.147, 0.0, -5.44], [-0.0, -0.001, -5.442], [-1.575, 2.727, -5.439], [-4.719, -0.908, -4.745], [-1.573, 4.542, -4.743], [-3.146, 1.817, -4.744], [-4.718, -0.908, -2.798], [-1.573, 4.54, -2.798], [-3.145, 1.816, -2.798], [-3.145, 0.0, -2.226], [0.0, 0.0, -2.226], [-1.573, 2.724, -2.226], [-3.145, 0.0, -0.334], [0.0, 0.0, -0.334], [-1.573, 2.724, -0.334], [-4.718, -0.908, 0.334], [-1.573, 4.54, 0.334], [-3.145, 1.816, 0.334], [-4.718, -0.908, 2.3], [-1.573, 4.54, 2.3], [-3.145, 1.816, 2.3], [-3.145, 0.0, 2.872], [0.0, 0.0, 2.872], [-1.573, 2.724, 2.872], [-3.146, 0.004, 4.774], [0.0, -0.001, 4.773], [-1.575, 2.724, 4.767], [-4.722, -0.906, 5.42], [-1.574, 4.537, 5.42], [-3.143, 1.82, 5.428], [-1.563, 2.729, 7.98], [-1.571, -0.916, 7.39], [-0.006, 1.82, 7.391], [-3.138, 1.821, 7.42], [-0.009, 0.006, 7.942], [-3.144, -0.01, 7.94], [-0.057, 0.031, 9.83], [-3.149, -0.059, 9.825], [-3.189, 1.795, 10.666], [-4.695, -0.926, 10.537], [-1.583, -0.877, 10.532], [-1.528, 2.752, 9.934], [-1.347, 2.828, 13.246], [-3.77, -1.309, 13.045], [-1.46, 0.083, 13.034], [-3.718, 1.481, 13.404], [-0.595, 4.121, 15.618], [-2.898, 2.748, 15.657], [-2.951, 0.016, 15.788], [-0.562, 1.35, 15.526], [-2.162, 1.469, 18.171], [-4.578, 0.074, 18.192], [-4.54, 2.799, 17.964], [-2.173, 4.175, 18.308]]}, "structure_relaxed_in_r2scan": {"lattice_angstrom": [[0.0, 5.448, 0.0], [-4.718, -2.724, 0.0], [1.536, 1.118, 36.774]], "species": ["Ga", "Ga", "Ga", "Sc", "Ga", "Ga", "N", "Sc", "Sc", "N", "N", "N", "Ga", "Ga", "Ga", "N", "N", "N", "Al", "Al", "Al", "N", "N", "N", "Ga", "Ga", "Ga", "N", "N", "N", "Al", "Al", "Al", "N", "N", "N", "Ga", "Ga", "Ga", "N", "N", "N", "Al", "Al", "Al", "N", "N", "N", "Ga", "Ga", "Ga", "Al", "N", "N", "N", "Al", "Al", "N", "N", "Sc", "Ga", "Ga", "N", "Sc", "Ga", "Ga", "Ga", "Ga", "Ga", "Sc", "Ga", "Ga", "Ga", "Sc", "Ga"], "cartesian_positions_angstrom": [[-4.619, 1.806, -16.298], [-2.091, 0.407, -16.16], [-2.154, 3.26, -16.151], [-4.518, -0.832, -15.292], [-3.176, 1.849, -14.271], [-1.279, 0.147, -13.501], [-4.732, -0.948, -13.256], [-0.014, 3.464, -12.153], [-3.246, -1.814, -12.185], [-1.572, 2.799, -10.601], [-3.226, -0.025, -10.576], [-4.642, 2.709, -10.556], [-1.571, -0.837, -9.878], [-3.093, 1.798, -9.846], [-0.057, 1.79, -9.816], [-1.573, -0.891, -7.914], [-3.13, 1.817, -7.896], [-0.01, 1.82, -7.881], [-4.715, 2.724, -7.314], [-3.143, 0.005, -7.311], [-1.574, 2.74, -7.307], [-3.145, 0.003, -5.428], [0.002, 0.001, -5.43], [-1.573, 2.732, -5.426], [-4.718, -0.905, -4.753], [-1.572, 4.546, -4.748], [-3.144, 1.819, -4.751], [-4.718, -0.908, -2.798], [-1.573, 4.54, -2.798], [-3.145, 1.816, -2.798], [-3.145, 0.0, -2.226], [0.0, 0.0, -2.226], [-1.573, 2.724, -2.226], [-3.145, 0.0, -0.334], [0.0, 0.0, -0.334], [-1.573, 2.724, -0.334], [-4.718, -0.908, 0.334], [-1.573, 4.54, 0.334], [-3.145, 1.816, 0.334], [-4.718, -0.908, 2.3], [-1.573, 4.54, 2.3], [-3.145, 1.816, 2.3], [-3.145, 0.0, 2.872], [0.0, 0.0, 2.872], [-1.573, 2.724, 2.872], [-3.146, 0.003, 4.762], [0.002, -0.0, 4.761], [-1.575, 2.724, 4.755], [-4.722, -0.905, 5.425], [-1.572, 4.537, 5.426], [-3.143, 1.82, 5.438], [-1.564, 2.731, 7.992], [-1.572, -0.914, 7.378], [-0.008, 1.822, 7.376], [-3.141, 1.821, 7.405], [-0.011, 0.01, 7.958], [-3.147, -0.011, 7.952], [-0.052, 0.031, 9.828], [-3.152, -0.058, 9.817], [-3.189, 1.785, 10.682], [-4.701, -0.923, 10.589], [-1.582, -0.883, 10.572], [-1.534, 2.747, 9.909], [-1.362, 2.804, 13.31], [-3.76, -1.325, 13.049], [-1.475, 0.062, 13.038], [-3.753, 1.481, 13.438], [-0.573, 4.036, 15.692], [-2.867, 2.662, 15.705], [-2.926, -0.062, 15.752], [-0.523, 1.266, 15.496], [-2.184, 1.438, 18.199], [-4.562, 0.076, 18.233], [-4.524, 2.794, 17.966], [-2.16, 4.183, 18.295]]}}], "notes_on_the_results": {"notes": ["the search could add or remove atoms at the chemical potentials given, as if from a reservoir, and the interface energy includes what that gained; had the two crystals been their only source, with pure elements left over or the alloy's proportions shifted, the same cells would give 1.38 J/m², or less if those elements reacted in turn"]}, "run_times": ["structure search with the learned potential PET-MAD, 2 runs (75 to 197 atoms): 413 to 1,035 s each on 16 vCPUs (AMD EPYC).", "r²SCAN relaxation in our DFT code, 2 runs (75 to 197 atoms): 145 to 588 s each on 16 vCPUs (AMD EPYC).", "r²SCAN single point in our DFT code (197 atoms): 1,016 s on 16 vCPUs (AMD EPYC).", "r²SCAN single point in our DFT code (75 atoms): 81 s on 16 vCPUs (Intel Xeon)."]}